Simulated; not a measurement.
{"formula": "Mg6Ir5Zn", "space_group": "Cmmm", "property": "optical response and colour of a metal", "method": {"name": "r²SCAN", "program": "dft", "known_error": "In our tests on 21 metals, its reflectance near 633 nm missed the measured one by 4 percentage points in the median, but by 19 to 28 in copper, TiN and AuAl₂, and in an earlier test by 38 in VN."}, "notes": ["The spectrum is that of independent particles, without local fields or spin–orbit coupling. The free electrons' damping isn't calculated, but taken as 0.1 eV. The transitions between bands are smeared by 0.1 eV, and their lifetimes, which would smooth peaks and dips, are left out.", "A reflectance is a flat surface's at normal incidence, and the colour is that of its mirror reflection in daylight. They and ε are means over polarisations. The film is free-standing and has that mean ε, and the sunlight is AM1.5G. The sphere is far smaller than the wavelength, and a value for a range is a mean over photon energy.", "The lowest plasmon is taken as the first energy at which ε₁ rises through zero with an ε₂ under 2, or under 5 if that zero is sharp. The strongest peak of energy loss can lie far higher. Over 8 eV ε₁ often grazes zero, so the plasmon can be many eV wide, and another zero could have counted. Its energy hasn't been tested against measurement."], "values": {"unscreened_plasma_energy_of_free_electrons_eV": 5.08, "least_unscreened_plasma_energy_over_polarisations_eV": 4.39, "polarisation_of_plasmon_and_onset": "along a", "lowest_plasmon_eV": 16.06, "interband_onset_eV": null, "reflectance_percent": {"450 nm": 59, "550 nm": 64, "633 nm": 67, "650 nm": 67}, "permittivity_at_633_nm": {"ε1": -11, "ε2": 18}, "interband_ε2": {"0.5 eV": 76, "0.75 eV": 56, "1 eV": 38, "1.25 eV": 30, "1.5 eV": 23, "2 eV": 17, "3 eV": 7.7, "5 eV": 5.8}, "plasmonic_quality_−ε1/ε2_at_633_nm": 0.61, "colour_CIELAB": {"L*": 84, "a*": 0, "b*": 5, "C*": 5}, "sunlight_absorbed_by_an_opaque_piece_percent": 31, "daylight_through_a_10_nm_film_percent": 27, "width_of_hyperbolic_range_eV": 0.0, "absorption_of_a_small_sphere_in_water_um2_per_um3": {"400 to 700 nm": 22, "700 to 1350 nm": 4.0}, "mean_interband_ε2_from_800_to_2500_nm": 42}, "structure": {"cell": {"a": 4.365, "b": 13.116, "c": 6.272}, "sites": [["Mg", "4k", 0, 0, 0.2414], ["Mg", "8n", 0, 0.3289, 0.245], ["Ir", "2b", 0.5, 0, 0], ["Ir", "4i", 0, 0.1636, 0], ["Ir", "4j", 0, 0.1616, 0.5], ["Zn", "2c", 0.5, 0, 0.5]], "relaxed_in": "r²SCAN", "starting_structure": "a calculated one from the Alexandria database"}, "ground_state": {"method": "r²SCAN", "program": "dft", "energy_above_hull_meV_per_atom": 76, "magnetic_order": "none"}, "notes_on_the_results": {"notes": ["The free electrons' plasma energy is 5.08 eV (5.6 along a, 5.2 along b and 4.4 along c). The plasmon is given for light polarised along a, where the crystal conducts best. That polarisation's ε₁ first rises through zero at 7.10 eV, but with an ε₂ of 3.3 that is too damped to count as a plasmon. With such a loss a zero counts only if its width is under a fifth of its energy, and this one's width is 3.99 eV. The lowest zero that is sharp, or has little loss, is the plasmon at 16.06 eV.", "For light polarised along a, the ε₂ of the transitions between bands is already over 1 at 0.3 eV, the lowest energy that is looked at, so no onset is given. A clear window, in which it stays under 1 just above the plasmon, is looked for only where the plasmon lies under 5 eV.", "The absorption of a small sphere of it in water has no strong, clear peak between 0.5 and 5 eV, but rises to 78 μm² per μm³ by 5 eV. The sphere's plasmon needs ε₁ near −3.5 and a small ε₂.", "From 7.11 eV to 7.21 eV, ε₁ is negative for one polarisation and positive for another. But to count as hyperbolic it has to be larger in size than ε₂ in both, and no such range is 0.05 eV wide. Within that stretch it comes nearest at 7.15 eV, where ε is 0.08 + 3.2i along a, −0.09 + 3.3i along b and −0.04 + 3.0i along c."]}, "run_times": {"this_property": ["r²SCAN single point with independent-particle optics (12 atoms, 320 k-points, 80-point k-mesh for the optics, 160 bands, k·p interpolation between the k-points): 69 s on 4 vCPUs (AMD EPYC)."]}}